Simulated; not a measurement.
{"formula": "La3Au3Sb4", "space_group": "I-43d", "property": "a calculation that gave no result", "of": {"calculation": "a core-hole calculation", "settings": {"element": "La", "functional": "hse06"}}, "method": {"name": "a core-hole calculation in HSE06, for the crystal as relaxed in r²SCAN+rVV10", "program": "dft"}, "notes": ["The remaining notes are on the crystal's structure and ground state.", "Without spin–orbit coupling, a narrow gap in r²SCAN+rVV10 of a compound of Sb, Te, Hg or Tl can be too wide as well as too narrow.", "With spin–orbit coupling a gap in r²SCAN+rVV10 is usually too narrow, so it needn't be nearer the real one than the gap without."], "caution": "The crystal's structure or ground state is in some doubt; see the notes after the results.", "structure": {"cell": {"a": 10.158}, "sites": [["La", "12a", 0.375, 0, 0.25], ["Au", "12b", 0.875, 0, 0.25], ["Sb", "16c", 0.0846, 0.0846, 0.0846]], "relaxed_in": "r²SCAN+rVV10", "starting_structure": "a calculated one from the Materials Project"}, "ground_state": {"method": "r²SCAN+rVV10", "program": "dft", "energy_above_hull_meV_per_atom": 0, "magnetic_order": "none"}, "notes_on_the_results": {"notes": ["The electrons did not reach self-consistency.", "The remaining notes are on the crystal's structure and ground state.", "The ground state's band edges weren't searched for again with spin–orbit coupling, so its gap with that may be too wide."]}, "run_times": {"this_calculation": ["HSE06 single point (20 atoms, 16 k-points): 49 s on 16 vCPUs (AMD EPYC).", "r²SCAN DFPT permittivity and Born charges with their ground state (20 atoms, 4×4×4 k-mesh, further k-points of its own for the field's response): 94 s on 16 vCPUs (AMD EPYC).", "pydefect, image-charge correction: 2 s on 4 vCPUs (AMD EPYC).", "HSE06 ΔSCF core-level binding energy from a ground state and a spin-polarised core-hole run, with its SCF unconverged (40 atoms, 2×2×2 k-mesh): 18 min on 32 vCPUs (Intel Xeon).", "Together these used 10 vCPU-hours."]}}